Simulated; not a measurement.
{"formula": "C12H16Br4CuN2", "space_group": "P-1", "property": "electric field gradients and quadrupole couplings", "method": {"name": "r²SCAN+rVV10", "program": "dft", "known_error": "In our tests on 74 crystals, none a known magnet or with a U, 83 quadrupole couplings lay typically 10% from the measured ones, but small ones can be far off, and in four salts with nearly degenerate d orbitals Fe's Mössbauer splittings were mostly 1.6 to 3 times too large."}, "notes": ["The gradients are for atoms at rest. Vzz is the tensor's principal value of largest size. A coupling is the size of eQVzz/h, for the isotope's tabulated quadrupole moment Q (Stone, IAEA, INDC(NDS)-0833, 2021). A site's number counts its element's sites in the structure's order.", "The gradients are those of the magnetic state, whose order, uneven filling of the orbitals or slight distortion can give a site a gradient or an asymmetry that the structure's symmetry forbids. Where it makes a site's atoms differ, the largest is given. An NQR line leaves out the hyperfine field of that order, which would split it.", "Our tests had no ²H, and no ¹⁴N in a molecule. Where water or a CH₃, NH₃ or NH₄ group turns, a measured coupling is an average, and can be far smaller.", "The remaining notes are on the crystal's structure and ground state.", "r²SCAN binds monovalent Cu in halides too weakly against divalent Cu and the metal, by 0.3 to 0.5 eV for each Cu atom in our tests against measurement. So it makes the real CuCl, CuBr and CuI unstable, and halides with less Cu too stable.", "Without a U, the gap in r²SCAN+rVV10 of a compound with moments on an open d shell can be several times too narrow.", "r²SCAN+rVV10 can choose the wrong magnetic order, or give one to a crystal that really has none."], "caution": "Some of these results are doubtful; see the notes after them.", "structure": {"cell": {"a": 8.043, "b": 9.334, "c": 12.69, "alpha": 98.11, "beta": 92.02, "gamma": 114.48}, "sites": [["N", "2i", 0.1723, 0.278, 0.3992], ["N", "2i", 0.2549, 0.7058, 0.1166], ["H", "2i", 0.0448, 0.0718, 0.2875], ["H", "2i", 0.1322, 0.3406, 0.3516], ["H", "2i", 0.1791, 0.976, 0.0047], ["H", "2i", 0.1328, 0.6627, 0.1495], ["H", "2i", 0.1386, 0.9109, 0.399], ["H", "2i", 0.154, 0.152, -0.0089], ["H", "2i", 0.1866, 0.4892, 0.018], ["H", "2i", 0.3017, 0.0412, 0.6752], ["H", "2i", 0.2704, 0.1476, 0.1093], ["H", "2i", 0.2907, 0.8973, 0.5637], ["H", "2i", 0.3024, 0.4812, 0.5131], ["H", "2i", 0.3717, 0.9524, 0.8651], ["H", "2i", 0.415, 0.3412, 0.6319], ["H", "2i", 0.3289, 0.9253, 0.2123], ["H", "2i", 0.4954, 0.0743, 0.6061], ["H", "2i", 0.4759, 0.5937, 0.9297], ["Cu", "2i", 0.1214, 0.5173, 0.7326], ["C", "2i", 0.1259, 0.1227, 0.3644], ["C", "2i", 0.1802, 0.0373, 0.4267], ["C", "2i", 0.2467, 0.1059, 0.0229], ["C", "2i", 0.2739, 0.3562, 0.4925], ["C", "2i", 0.2863, 0.1134, 0.5249], ["C", "2i", 0.2899, 0.6108, 0.0396], ["C", "2i", 0.3339, 0.2764, 0.5565], ["C", "2i", 0.3452, 0.0245, 0.5954], ["C", "2i", 0.3716, 0.8591, 0.1506], ["C", "2i", 0.422, 0.1707, 0.9737], ["C", "2i", 0.4651, 0.0764, 0.8933], ["C", "2i", 0.4512, 0.6705, 0.9933], ["Br", "2i", 0.0261, 0.7021, 0.8352], ["Br", "2i", 0.1426, 0.2945, 0.8012], ["Br", "2i", 0.1555, 0.6291, 0.3821], ["Br", "2i", 0.4271, 0.6879, 0.7155]], "relaxed_in": "r²SCAN+rVV10", "starting_structure": "a measured one from the Crystallography Open Database"}, "values": {"sites": {"N1": {"Vzz_1e21_V_per_m2": 1.77, "asymmetry": 0.77, "isotope": "14N", "quadrupole_coupling_size_MHz": 0.875, "highest_NQR_line_MHz": 0.825}, "N2": {"Vzz_1e21_V_per_m2": 1.82, "asymmetry": 0.97, "isotope": "14N", "quadrupole_coupling_size_MHz": 0.899, "highest_NQR_line_MHz": 0.893}, "H1": {"Vzz_1e21_V_per_m2": 2.77, "asymmetry": 0.06, "isotope": "2H", "quadrupole_coupling_size_MHz": 0.191, "highest_NQR_line_MHz": 0.146}, "H2": {"Vzz_1e21_V_per_m2": 3.0, "asymmetry": 0.12, "isotope": "2H", "quadrupole_coupling_size_MHz": 0.207, "highest_NQR_line_MHz": 0.162}, "H3": {"Vzz_1e21_V_per_m2": 2.78, "asymmetry": 0.04, "isotope": "2H", "quadrupole_coupling_size_MHz": 0.192, "highest_NQR_line_MHz": 0.146}, "H4": {"Vzz_1e21_V_per_m2": 3.06, "asymmetry": 0.15, "isotope": "2H", "quadrupole_coupling_size_MHz": 0.211, "highest_NQR_line_MHz": 0.166}, "H5": {"Vzz_1e21_V_per_m2": 2.71, "asymmetry": 0.06, "isotope": "2H", "quadrupole_coupling_size_MHz": 0.187, "highest_NQR_line_MHz": 0.143}, "H6": {"Vzz_1e21_V_per_m2": 2.73, "asymmetry": 0.03, "isotope": "2H", "quadrupole_coupling_size_MHz": 0.189, "highest_NQR_line_MHz": 0.143}, "H7": {"Vzz_1e21_V_per_m2": 2.77, "asymmetry": 0.07, "isotope": "2H", "quadrupole_coupling_size_MHz": 0.191, "highest_NQR_line_MHz": 0.147}, "H8": {"Vzz_1e21_V_per_m2": 2.76, "asymmetry": 0.03, "isotope": "2H", "quadrupole_coupling_size_MHz": 0.191, "highest_NQR_line_MHz": 0.144}, "H9": {"Vzz_1e21_V_per_m2": 2.74, "asymmetry": 0.04, "isotope": "2H", "quadrupole_coupling_size_MHz": 0.19, "highest_NQR_line_MHz": 0.144}, "H10": {"Vzz_1e21_V_per_m2": 2.75, "asymmetry": 0.03, "isotope": "2H", "quadrupole_coupling_size_MHz": 0.19, "highest_NQR_line_MHz": 0.144}, "H11": {"Vzz_1e21_V_per_m2": 2.72, "asymmetry": 0.06, "isotope": "2H", "quadrupole_coupling_size_MHz": 0.188, "highest_NQR_line_MHz": 0.144}, "H12": {"Vzz_1e21_V_per_m2": 2.71, "asymmetry": 0.05, "isotope": "2H", "quadrupole_coupling_size_MHz": 0.187, "highest_NQR_line_MHz": 0.143}, "H13": {"Vzz_1e21_V_per_m2": 2.82, "asymmetry": 0.07, "isotope": "2H", "quadrupole_coupling_size_MHz": 0.195, "highest_NQR_line_MHz": 0.149}, "H14": {"Vzz_1e21_V_per_m2": 2.81, "asymmetry": 0.07, "isotope": "2H", "quadrupole_coupling_size_MHz": 0.194, "highest_NQR_line_MHz": 0.149}, "H15": {"Vzz_1e21_V_per_m2": 2.74, "asymmetry": 0.03, "isotope": "2H", "quadrupole_coupling_size_MHz": 0.189, "highest_NQR_line_MHz": 0.143}, "H16": {"Vzz_1e21_V_per_m2": 2.82, "asymmetry": 0.06, "isotope": "2H", "quadrupole_coupling_size_MHz": 0.195, "highest_NQR_line_MHz": 0.149}, "Cu": {"Vzz_1e21_V_per_m2": -13.5, "asymmetry": 0.42, "Vzz_axis": "at 65° to its shortest bond (to Br)", "isotope": "63Cu", "quadrupole_coupling_size_MHz": 72.0, "highest_NQR_line_MHz": 37.1}, "C1": {"Vzz_1e21_V_per_m2": -3.39, "asymmetry": 0.75}, "C2": {"Vzz_1e21_V_per_m2": 3.0, "asymmetry": 0.23}, "C3": {"Vzz_1e21_V_per_m2": 1.03, "asymmetry": 0.43}, "C4": {"Vzz_1e21_V_per_m2": -3.62, "asymmetry": 0.75}, "C5": {"Vzz_1e21_V_per_m2": 4.51, "asymmetry": 0.06}, "C6": {"Vzz_1e21_V_per_m2": -3.54, "asymmetry": 0.7}, "C7": {"Vzz_1e21_V_per_m2": 3.07, "asymmetry": 0.15}, "C8": {"Vzz_1e21_V_per_m2": 0.98, "asymmetry": 0.68}, "C9": {"Vzz_1e21_V_per_m2": -3.3, "asymmetry": 0.71}, "C10": {"Vzz_1e21_V_per_m2": 4.62, "asymmetry": 0.04}, "C11": {"Vzz_1e21_V_per_m2": 3.02, "asymmetry": 0.24}, "C12": {"Vzz_1e21_V_per_m2": 3.0, "asymmetry": 0.15}, "Br1": {"Vzz_1e21_V_per_m2": 24.8, "asymmetry": 0.42, "isotope": "79Br", "quadrupole_coupling_size_MHz": 185, "highest_NQR_line_MHz": 95.3}, "Br2": {"Vzz_1e21_V_per_m2": 22.8, "asymmetry": 0.33, "isotope": "79Br", "quadrupole_coupling_size_MHz": 170, "highest_NQR_line_MHz": 86.7}, "Br3": {"Vzz_1e21_V_per_m2": 26.4, "asymmetry": 0.16, "isotope": "79Br", "quadrupole_coupling_size_MHz": 197, "highest_NQR_line_MHz": 98.9}, "Br4": {"Vzz_1e21_V_per_m2": 27.5, "asymmetry": 0.3, "isotope": "79Br", "quadrupole_coupling_size_MHz": 205, "highest_NQR_line_MHz": 104}}}, "ground_state": {"method": "r²SCAN+rVV10", "program": "dft", "energy_above_hull_meV_per_atom": 140, "magnetic_order": "antiferromagnetic", "kind_of_order_is_decided_in_this_method": false}, "notes_on_the_results": {"notes": ["By Löwdin's projections, Cu's d orbitals hold 9.49 electrons, and dxy + dx²−y² − (dxz + dyz)/2 − dz² is −0.45, with z along the axis of Vzz. These counts move charge from anions to cations, so they compare only between sites with like neighbours, and to about 0.03 electron. A positive imbalance makes Vzz more positive, but uneven p orbitals, which aren't counted, often outweigh it.", "Where the asymmetry is near 1, Vzz's sign and axis say little.", "The remaining notes are on the crystal's structure and ground state.", "Its volume ends 9% smaller than in the measured structure from which it began. The calculation leaves out thermal and zero-point expansion.", "The magnetic order is undecided, since the lowest states are too close to rank with confidence."]}, "run_times": {"this_property": ["r²SCAN+rVV10 single point with electric field gradients (70 atoms, 60 k-points, spin-polarised): 4.7 min on 16 vCPUs (Intel Xeon).", "r²SCAN+rVV10 single point (70 atoms, 60 k-points, spin-polarised): 6.9 min on 16 vCPUs (Intel Xeon).", "Together these used 3.1 vCPU-hours."]}}